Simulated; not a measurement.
{"series": "Loss of X from Zn(OtBu)X as a radical, in the gas", "what_changes": "the ligand X", "about": "These values are gathered from the members' own records, and the series may have further members that aren't given here. A pair of members is compared in the methods that have both. The methods disagree on it if two put it in opposite orders, each by more than any stated margin, and it's otherwise too close to tell if one is within that margin. Signs are counted likewise. A percentage is null where the mean size is within the margin. Agreement between methods doesn't show that they're right.", "quantities": [{"quantity": "the reaction's enthalpy at 298 K, in kJ/mol", "methods_and_checks": ["Single points, in Gaussian bases, on PBE0-D3(BJ) structures, with shared vibrational and spin–orbit terms. CCSD(T) is in a triple-zeta basis, with MP2's correction to quadruple zeta. A member may never have been made. The check that follows covers only the members that are marked as within it. On 36 measured main-group bond enthalpies (nearly all to H, halogens or alkyls, and none of them to Ga or In), ωB97M-V is off by a mean of 10 kJ/mol (3.1%), and passes the marks that were set beforehand."], "members": [{"member": "ZnH(OtBu) (X = H)", "note": "It's within the check.", "ωB97M-V": 343.1, "PBE0-D3(BJ)": 324.5, "r²SCAN-D4": 331.1, "ωB97M(2)": 340.5, "CCSD(T)": 346.0}, {"member": "ZnMe(OtBu) (X = Me)", "note": "Bonds like this one missed the check: ωB97M-V puts the first bonds of ZnEt2, CdMe2 and HgMe2 15 to 26% over their measured values, and CCSD(T) is high too.", "ωB97M-V": 319.4, "PBE0-D3(BJ)": 305.7, "r²SCAN-D4": 294.0, "ωB97M(2)": 320.9, "CCSD(T)": 323.8}, {"member": "ZnCl(OtBu) (X = Cl)", "note": "It's within the check.", "ωB97M-V": 441.1, "PBE0-D3(BJ)": 432.4, "r²SCAN-D4": 434.0, "ωB97M(2)": 437.6, "CCSD(T)": 440.1}, {"member": "Zn(OtBu)2 (X = OtBu, tert-butoxo)", "ωB97M-V": 358.1, "PBE0-D3(BJ)": 340.2, "r²SCAN-D4": 340.1, "ωB97M(2)": 367.1, "CCSD(T)": 380.7}], "agreement": {"margin": 4.0, "all methods": {"on_each_member's_sign": {"agree": 4, "disagree": 0}, "on_each_pair's_order": {"agree": 6, "disagree": 0}}, "PBE0-D3(BJ) against ωB97M-V": {"on_each_member's_sign": {"agree": 4, "disagree": 0}, "on_each_pair's_order": {"agree": 6, "disagree": 0}, "mean_difference": -14.7, "mean_absolute_difference_as_percent_of_the_mean_size": 4.0, "mean_absolute_difference_in_changes_between_members_as_percent_of_their_mean_size": 8.9}, "r²SCAN-D4 against ωB97M-V": {"on_each_member's_sign": {"agree": 4, "disagree": 0}, "on_each_pair's_order": {"agree": 6, "disagree": 0}, "mean_difference": -15.6, "mean_absolute_difference_as_percent_of_the_mean_size": 4.3, "mean_absolute_difference_in_changes_between_members_as_percent_of_their_mean_size": 16.0}, "ωB97M(2) against ωB97M-V": {"on_each_member's_sign": {"agree": 4, "disagree": 0}, "on_each_pair's_order": {"agree": 6, "disagree": 0}, "mean_difference": 1.1, "mean_absolute_difference_as_percent_of_the_mean_size": 1.1, "mean_absolute_difference_in_changes_between_members_as_percent_of_their_mean_size": 10.9}, "CCSD(T) against ωB97M-V": {"on_each_member's_sign": {"agree": 4, "disagree": 0}, "on_each_pair's_order": {"agree": 6, "disagree": 0}, "mean_difference": 7.22, "mean_absolute_difference_as_percent_of_the_mean_size": 2.1, "mean_absolute_difference_in_changes_between_members_as_percent_of_their_mean_size": 19.0}}}, {"quantity": "the length of the bond that breaks, in Å", "methods_and_checks": ["Relaxed in PBE0-D3(BJ), in the DFT code. On 33 measured gas-phase bond lengths, PBE0-D3(BJ) is off by a mean of 0.009 Å (0.5%), and passes the marks that were set beforehand."], "members": [{"member": "ZnH(OtBu) (X = H)", "PBE0-D3(BJ)": 1.497}, {"member": "ZnMe(OtBu) (X = Me)", "PBE0-D3(BJ)": 1.905}, {"member": "ZnCl(OtBu) (X = Cl)", "PBE0-D3(BJ)": 2.068}, {"member": "Zn(OtBu)2 (X = OtBu, tert-butoxo)", "PBE0-D3(BJ)": 1.758}]}]}